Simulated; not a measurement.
{"formula": "Fr2Zn3I8", "space_group": "Cm", "property": "orbital make-up of the electronic states", "method": {"name": "r²SCAN+rVV10, with Löwdin's projections of the states", "program": "our DFT code", "known_error": "In our tests on 61 crystals, our DFT code and VASP agreed within 0.05 eV on a centre and 1 point on a share nine times in ten, but another choice of orbitals often changes a share by 10 to 60% of itself, and typically moves a centre by 0.1 eV, or by 0.3 for an early metal's d and 0.7 for a metal's p."}, "notes": ["Our DFT code projects the states on free atoms' orbitals, made orthogonal by Löwdin's method, and our own script averages over energy, so counts and shares are approximate.", "A shell's centre is the mean energy of the middle 80% of its filled states, over all its element's atoms, and its marks are the means around their 10% and 90% points. Its count includes its share of the bonds, so a formally empty shell has one too.", "In our tests against measurement (in arXiv:1505.05245 and arXiv:2007.11150), r²SCAN put the d states of Zn and Cd 1.6 to 3.2 eV too high.", "Energies are from the valence-band top, and states are counted down to −17 eV. A shell may have gaps between its marks, so its centre is a mean and needn't be a level. Weight in a distant band can pull a mark far out, and the centre too.", "The shares of the highest filled and the lowest empty state are means over any states that are degenerate with them. Those within 0.3 eV can differ, since a flatter band nearby can outweigh that state.", "These states are calculated without spin–orbit coupling, which would split I 5p.", "The remaining notes are on the crystal's structure and ground state.", "Nearly all the compounds of Fr from which the hull is built are copies of like elements' compounds, so a missing competing phase is likelier than usual.", "The gap of a halide in r²SCAN+rVV10 is typically 25 to 35% too narrow, by our tests.", "With spin–orbit coupling a gap in r²SCAN+rVV10 is usually too narrow, so it needn't be nearer the real one than the gap without."], "caution": "Some of these results are doubtful; see the notes after them.", "structure": {"cell": {"a": 7.139, "b": 21.296, "c": 7.296, "beta": 107.18}, "sites": [["Fr", "4b", 0, 0.1111, 0], ["Zn", "2a", 0.3695, 0, 0.6409], ["Zn", "4b", 0.383, 0.197, 0.6413], ["I", "2a", 0.5214, 0, 1.0039], ["I", "2a", 0.9949, 0, 0.5175], ["I", "4b", 0.4981, 0.099, 0.4836], ["I", "4b", 0.4965, 0.3004, 0.4984], ["I", "4b", 0.5028, 0.1987, 1.0038]], "relaxed_in": "r²SCAN+rVV10", "starting_structure": "a guess, made by putting other elements into another crystal's structure, with its cell estimated from like compounds, by learned potentials and a fit to DFT's volumes"}, "values": {"filled_shells": {"Zn 3d": {"electrons_per_atom": 10.0, "centre_eV": -6.25, "lower_mark_eV": -6.4, "upper_mark_eV": -6.1}, "I 5p": {"electrons_per_atom": 5.6, "centre_eV": -1.47, "lower_mark_eV": -3.5, "upper_mark_eV": -0.3}}, "shares_within_0.3_eV_of_the_valence_band_top_percent": {"I 5p": 97, "Zn 3d": 1, "the rest": 2}, "shares_within_0.3_eV_of_the_conduction_band_bottom_percent": {"I 5p": 28, "the rest": 72}, "shares_of_the_highest_filled_state_percent": {"I 5p": 98, "Zn 3d": 1, "the rest": 1}, "shares_of_the_lowest_empty_state_percent": {"I 5p": 23, "the rest": 77}}, "ground_state": {"method": "r²SCAN+rVV10", "program": "our DFT code", "energy_above_hull_meV_per_atom": 1, "magnetic_order": "none"}, "notes_on_the_results": {"notes": ["The rest of the states lies in shells that aren't named, such as most elements' outer s, or in no orbital, as between the atoms. At the conduction-band bottom it is so large that the named shells are a poor description. Most metals' empty p shells aren't projected on, so their neighbours' counts and shares take in part of that weight.", "The remaining notes are on the crystal's structure and ground state.", "The crystal's relaxation moved far from the starting structure."]}, "run_times": {"this_property": ["Our DFT code, r²SCAN+rVV10 single point with density of states (13 atoms, 4×4×4 k-mesh, 648-point k-mesh for the density of states): 5.3 min on 16 vCPUs (Intel Xeon)."]}}